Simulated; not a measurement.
{"material": "Two layers of InSe, parallel, with added electrons or holes", "series": ["Two layers of InSe, parallel: the density of added electrons changes"], "method": "Plane-wave PAW DFT in VASP, for free-standing layers, in r²SCAN+rVV10, rev-vdW-DF2, rev-vdW-DF2 with spin–orbit coupling and LDA at 380 eV and 24×24 k-points. Each method's structures were relaxed with no field or carriers, and their atoms are held, so only the electrons respond. Electrons are added, or for a negative density taken away, with Fermi–Dirac fillings at 300 K and a truncated Coulomb interaction. So their field is the same on both sides, as between two distant, equal gates. A point is null where that field would pull the electrons out into the vacuum. Energies are the electrons' free energies. There is no magnetism, and spin–orbit coupling only where it's named, though it can decide which valleys the carriers fill. VASP's BRMIX warning comes at the first mixing, since the runs start from neutral atoms. At +0.3×10¹³ electrons/cm² the carriers can fill light pockets, so all but the energies are from 42×42 k-points. Each layer's type of structure is assumed, and it may never have been made in that form. The FFT grids are set by hand, so that compared runs share them, and VASP warns wherever one is under its accurate size.", "definitions": "A stacking's letters are its planes' sites from the bottom, with capitals for the anions and a space between layers. Two layers are parallel if the sites run the same way from the first plane of each to its second. In the eclipsed stacking the facing anions lie over each other, and the hollow ones are a third and two thirds of the cell's long diagonal from it. The bridge lies midway between the hollows. The second hollow is the first's mirror image, with the opposite steps. The potential's step is the electrostatic potential in the vacuum above less that below, and so is positive where the dipole points up. With carriers, each side's sloping potential is carried on to the plane midway between the outermost atoms. Each list runs over the stated points.", "known_errors": ["Against measurements, r²SCAN+rVV10's mean absolute error, as a share of their mean, is 38% for the steps of MoS₂'s and WSe₂'s bilayers with up to 5×10¹² carriers/cm² (Deb et al., arXiv:2206.12215; 9 values, mostly too high; 82% in changes between like cases, with 8 of 13 the right way; mark missed). The marks are our own, and were set beforehand. In rev-vdW-DF2 with spin–orbit coupling the error is 52%, with 13 of those changes the right way. Those devices had one gate, where this calculation has two, and their authors warn that the probe underestimates the step under a gate.", "With the atoms held, the lattice's own response is missing."], "added_electrons_1e13_per_cm2": [-3, -1, -0.3, 0, 0.3, 1, 3], "first hollow (AbbA BccB)": {"potential's_step_mV": {"r²SCAN+rVV10": [-2.8, -1.8, -1.3, -1.1, -2.4, -4.8, -9.6], "LDA": [-13.2, -13.9, -14.2, -14.4, -15.6, -18.1, -23.1]}, "carriers'_share_on_each_layer_from_the_bottom": {"r²SCAN+rVV10": [[0.5, 0.5], [0.5, 0.5], [0.5, 0.5], null, [0.49, 0.51], [0.49, 0.51], [0.49, 0.51]], "LDA": [[0.5, 0.5], [0.5, 0.5], [0.5, 0.5], null, [0.48, 0.52], [0.49, 0.51], [0.49, 0.51]]}, "Fermi_level_over_the_carriers'_band_edge_meV": {"r²SCAN+rVV10": [22.0, 56.0, 89.0, null, 34.0, 121.0, 351.0], "LDA": [22.0, 55.0, 88.0, null, 44.0, 145.0, 406.0]}}, "energies_meV_per_cell": {"the bridge over the first hollow (AbbA BccB)": {"r²SCAN+rVV10": [19.14, 19.05, 18.92, 18.86, 18.88, 18.88, 18.59], "LDA": [21.5, 21.4, 21.26, 21.19, 21.2, 21.16, 20.72]}}, "r²SCAN+rVV10_structure_of_the_first_hollow": {"cell_A": [[3.4685, -2.0026, 0.0], [3.4685, 2.0026, 0.0], [0.0, 0.0, 28.0]], "fractional_positions": {"Se": "0.0000 0.0000 0.2533; 0.0000 0.0000 0.4443; 0.3333 0.3333 0.5558; 0.3333 0.3333 0.7467", "In": "0.3333 0.3333 0.2990; 0.3333 0.3333 0.3986; 0.6667 0.6667 0.6014; 0.6667 0.6667 0.7010"}}, "run_times": ["r²SCAN+rVV10 relaxation in VASP, 3 runs (4 to 8 atoms): 139 to 788 s each on 8 vCPUs (AMD EPYC, Intel Xeon).", "r²SCAN+rVV10 relaxation in VASP (8 atoms): 843 s on 16 vCPUs (Intel Xeon).", "r²SCAN+rVV10 single point with carriers in VASP, 15 runs (8 atoms): 232 to 914 s each on 32 vCPUs (AMD EPYC, Intel Xeon).", "rev-vdW-DF2 relaxation in VASP, 3 runs (4 to 8 atoms): 170 to 248 s each on 8 vCPUs (AMD EPYC).", "rev-vdW-DF2 single point with carriers in VASP, 15 runs (8 atoms): 104 to 427 s each on 32 vCPUs (AMD EPYC, Intel Xeon).", "rev-vdW-DF2 single point with carriers and spin–orbit coupling in VASP, 8 runs (8 atoms): 1,271 to 3,508 s each on 32 vCPUs (AMD EPYC, Intel Xeon).", "LDA relaxation in VASP, 3 runs (4 to 8 atoms): 49 to 325 s each on 8 vCPUs (AMD EPYC).", "LDA single point with carriers in VASP, 15 runs (8 atoms): 83 to 299 s each on 32 vCPUs (AMD EPYC, Intel Xeon)."]}